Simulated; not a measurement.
{"formula": "Ga2Te2S", "space_group": "Imm2", "property": "relaxed structure and formation energy", "method": {"name": "r²SCAN+rVV10", "program": "dft", "known_error": "On compounds with a large volume per atom in our tests, it missed measured formation enthalpies by 0.06 eV per atom and volumes by 1.7% on average. Its competing phases and elements may have used any of our builds. Put on one zero, their energies agreed within 0.13 meV per atom in nine of ten, but about one magnetic run in fifty ended in another state."}, "notes": ["A learned potential took the relaxation's first steps, and DFT finished it. No distortion of lower symmetry was looked for, except any that an order of spins or orbitals brings, so the crystal may be unstable against one.", "The values with spin–orbit coupling rest on a further run, with no atom moved. All the others leave it out.", "The hull is built from a list of measured and predicted phases of these elements, in the same method. Most of those were relaxed by a learned potential and then loosely by DFT, which in a few left the potential's cell as it was.", "The formation energy is relative to α-Ga, trigonal Te and orthorhombic S₈.", "The gap in r²SCAN+rVV10 is typically 20 to 30% too narrow, by our tests.", "With spin–orbit coupling a gap in r²SCAN+rVV10 is usually too narrow, so it needn't be nearer the real one than the gap without."], "values": {"formation_energy_eV_per_atom": -0.501, "energy_above_hull_meV_per_atom": 35, "cohesive_energy_eV_per_atom": 3.33, "band_gap_eV": 1.72, "gap_is_direct": false, "least_direct_gap_eV": 1.94, "density_g_per_cm3": 5.01, "volume_Å3_per_atom": 28.31, "magnetic_order": "none", "formation_energy_with_spin_orbit_eV_per_atom": -0.495, "band_gap_with_spin_orbit_eV": 1.56, "least_direct_gap_with_spin_orbit_eV": 1.79, "dimensions_of_bonding": 3, "is_polar": true, "nearest_neighbours_Å": {"Ga–S": 2.23, "Ga–Te": 2.63}, "neighbours": {"Ga": "1 S at 2.23 Å and 3 Te (1 at 2.63 and 2 at 2.66 Å) [GaSTe₃ tetrahedron, angles 101 to 117°]", "Te": "3 Ga (1 at 2.63 and 2 at 2.66 Å)", "S": "2 Ga at 2.23 Å (108° apart)"}, "shortest_distances_of_other_pairs_Å": {"Ga–Ga": 3.6}, "lowest_mixture_of_other_formulas": [{"formula": "Ga2Te3", "space_group": "Cc", "share_of_atoms": 0.5, "formation_energy_eV_per_atom": -0.382, "structure_is_from": "the Materials Project"}, {"formula": "Ga2TeS2", "space_group": "I4_1md", "share_of_atoms": 0.5, "formation_energy_eV_per_atom": -0.69, "structure_is_from": "the Materials Project"}], "energy_above_that_mixture_meV_per_atom": 35}, "structure": {"cell": {"a": 4.109, "b": 11.98, "c": 5.752}, "sites": [["Ga", "4d", 0, 0.1501, 0], ["Te", "4d", 0, 0.3463, 0.2066], ["S", "2a", 0, 0, 0.2287]], "relaxed_in": "r²SCAN+rVV10", "before_relaxation": {"source": "a calculated one, made by putting other elements into a structure from the Materials Project or the Crystallography Open Database and relaxing it with the learned potential PET-OMat", "space_group": "Imm2", "cell": {"a": 4.186, "b": 12.169, "c": 5.924}, "sites": [["Ga", "4d", 0, 0.1509, 0], ["Te", "4d", 0, 0.345, 0.2113], ["S", "2a", 0, 0, 0.2204]]}}, "notes_on_the_results": {"notes": ["Through its 3 Te and 1 S, Ga shares corners with 7 Ga (Ga–S/Te–Ga 101 to 108°).", "Another structure of this formula, one from OQMD in space group Cc, lies 2 meV per atom below the crystal, which counts as a tie, and has nearly the same volume.", "No moments survive from a start with parallel spins.", "The band gap is indirect, from Γ to a point near k = (0, 1, 0.28). The least direct gap lies at Γ. Here k is in the reciprocal axes of the conventional cell."]}, "run_times": {"relaxation_and_ground_state": ["The learned potential PET-MAD, first guess at the structure, which DFT may not use (5 atoms): 13 s on 4 vCPUs (Intel Xeon).", "r²SCAN+rVV10 single point, 3 runs (5 atoms): from 6 s (48 k-points) to 13 s (320 k-points) on 4 vCPUs (AMD EPYC), summing to 29 s.", "r²SCAN+rVV10 relaxation (5 atoms, 64 k-points, 6 steps): 12 s on 4 vCPUs (AMD EPYC).", "r²SCAN+rVV10 single point with band energies, 3 runs (5 atoms, 64 k-points): from 7 s (bands at 31 k-points) to 10 s (bands at 92 k-points) on 4 vCPUs (AMD EPYC), summing to 26 s.", "r²SCAN+rVV10+SOC single point with band energies (5 atoms, 48 k-points, bands at 9 k-points): 15 s on 4 vCPUs (AMD EPYC).", "r²SCAN+rVV10+SOC single point with band energies (5 atoms, 48 k-points, with a search for the band edges over many further k-points): 11 s on 16 vCPUs (AMD EPYC).", "Together these used 9.3 vCPU-minutes."]}}